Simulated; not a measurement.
{"material": "amorphous SiO₂/largely crystalline HfO₂ with an oxide layer of 75% Ge and 25% Sr", "family": "dipole layers between amorphous silica and largely crystalline hafnia", "design": {"dopant": "Ge", "codopant": "Sr", "share": 25}, "added_cations_1e14_per_cm2": {"Ge": 5.44, "Sr": 1.81}, "method": "Learned potentials made this structure. NEP89 quenched the two films, and PET-MAD relaxed them, and then, with every mass set to 25 u, melted the middle of the stack at 5000 K, held it at 3200 K for 4.5 ps, cooled it to 1400 K in 9 ps and then to 100 K, and relaxed it. r²SCAN at 500 eV (PAW, Γ point, dipole correction) then relaxed it for up to 12 steps, towards 0.12 eV/Å. Atoms tagged 0 stayed where the potentials put them, and those tagged 2 moved as one body. The undoped stacks' and crystalline oxides' values were calculated beforehand in the DFT code, with the same PAW files. A threshold shift is the vacuum step of a blank, which is the same stack with a layer of HfO₂, less this stack's.", "check_against_measurements": "This method missed its check: for six elements, differences between mean shifts were 0.32 V off, where 0.25 was allowed and predicting no change gives 0.44. That supports a large change's direction, and not its size. The other quantities are unchecked. No measured shift was compared for Ge. Measured with Sr alone, in other stacks: the most negative of five caps of unknown dose (Kirsch et al., Applied Physics Letters, 2008), whose shifts were 0.25 to 0.6 V in size (Sivasubramani et al., VLSI Symposium 2007).", "limits": "There is no silicon channel, gate metal or fixed charge, and the layer was put at the interface by hand. The potentials have no explicit long-range electrostatics. PET-MAD's energies favour large dipoles more than r²SCAN's do, so it probably exaggerates differences between layers. The slab's free faces can set its gap. The melt's height is fixed by an assumed volume for each oxide, which the added thickness mostly repeats.", "note": "This is one small glass. Its step scatters from glass to glass by 0.6 to 1.2 V, depending on the layer, so only the mean of many is a prediction. A state's shares are as the DFT code divides it among the atoms, and another division would give other shares.", "zero_of_the_shifts": "The blank only adds HfO₂ to HfO₂, which should shift nothing, yet its vacuum step lies 0.26 ± 0.05 V from that of the stack with no layer, for an unknown cause. So the zero of these shifts is unsure by about that much, and those from the blank were mostly more negative than the measured ones.", "threshold_shift_of_all_cells_V": {"mean": -0.5, "standard_error": 0.07, "cells": 128, "mean_from_the_stack_with_no_layer": -0.235}, "r2SCAN": {"vacuum_step_hafnia_less_silica_eV": -0.5, "slab_gap_eV": 3.247, "highest_filled_state_shares": {"O": 0.95, "Si": 0.0, "Hf": 0.04, "Sr": 0.0, "Ge": 0.0}, "lowest_empty_state_shares": {"O": 0.58, "Si": 0.08, "Hf": 0.02, "Sr": 0.01, "Ge": 0.32}, "threshold_shift_V": -0.883, "largest_force_left_eV_per_angstrom": 0.119, "dopants": {"Ge": {"effective_coordination_number": 4.06, "oxygen_bond_angstrom": 1.771, "share_of_its_oxygens_on_Si": 0.41, "share_of_its_oxygens_on_Hf": 0.36}, "Sr": {"effective_coordination_number": 6.47, "oxygen_bond_angstrom": 2.599, "share_of_its_oxygens_on_Si": 0.29, "share_of_its_oxygens_on_Hf": 0.5}}, "Si_O_Si_bridges": 42, "oxygens_on_one_Si": 12, "O_O_bonds": 0}, "structure_from_the_learned_potentials": {"cell_angstrom": [10.5, 10.5, 29.0], "elements": "O O O O O O O O Si O Si O O O Si O Si O O Si O Si O O Si Si Si O O O Si O O O Si O Si O O O Si O O O O O O O O Si Si Si Si O Si O O O O Si O O Si O Si O Si O O O Si Si Hf O O Hf Hf O O O O Hf O O O O O Hf O Hf O O O O Hf O O Hf O Hf O Hf O O O O O O Hf O O O O Hf Hf Hf O Hf O O Hf O O O Hf O Hf O O O Hf Hf O O Hf O Hf O O O Hf O Hf O Sr Ge Ge Ge O Ge O O O Ge O O O O Ge O O O O Sr O O", "tags": "0010101011011011001010000001111001010101011010001010001011110011101010112121222212122121111211212112121222112222121121221121221221221121111212111111111111111111111111", "positions_angstrom": [[5.346, 7.885, 5.425], [6.791, 5.822, 5.826], [6.684, 8.719, 9.36], [0.037, 2.566, 6.641], [7.662, 6.409, 12.099], [3.437, 4.273, 8.06], [4.54, 3.667, 13.813], [1.665, 0.792, 5.673], [4.622, 6.988, 11.476], [5.309, 0.37, 9.921], [1.586, 2.216, 6.435], [7.212, 5.192, 9.659], [3.056, 6.845, 11.783], [2.336, 8.826, 7.172], [6.806, 10.364, 9.262], [1.746, 3.496, 9.819], [7.77, 0.373, 6.274], [4.191, 5.452, 5.802], [5.61, 2.114, 11.892], [1.474, 7.513, 7.648], [5.228, 9.296, 15.068], [8.383, 5.905, 6.095], [7.542, 0.557, 7.869], [5.347, 9.317, 7.622], [9.937, 8.491, 5.885], [5.214, 8.133, 8.736], [2.143, 9.734, 5.81], [0.976, 5.67, 11.258], [5.501, 7.731, 12.631], [4.424, 7.843, 10.083], [8.085, 0.072, 12.012], [5.153, 6.782, 7.821], [8.458, 3.424, 7.961], [0.303, 3.097, 11.763], [2.932, 2.97, 8.875], [3.116, 1.458, 11.649], [5.375, 6.476, 6.224], [9.9, 2.047, 18.587], [8.534, 5.994, 7.72], [1.178, 4.222, 16.246], [9.028, 3.075, 6.463], [1.732, 2.902, 13.911], [9.816, 4.621, 9.739], [8.937, 9.77, 5.975], [0.305, 8.797, 14.002], [9.098, 7.178, 5.349], [3.725, 9.862, 5.369], [1.899, 6.135, 6.868], [7.778, 0.356, 10.459], [8.52, 4.809, 8.831], [6.844, 7.08, 13.356], [2.922, 4.879, 6.629], [5.168, 9.394, 5.993], [10.449, 7.977, 7.34], [6.222, 10.428, 14.487], [0.84, 8.941, 5.106], [5.355, 5.513, 11.33], [8.834, 1.384, 12.589], [9.206, 9.424, 12.047], [0.586, 4.253, 10.625], [6.382, 10.398, 5.56], [2.355, 1.893, 7.822], [0.256, 9.386, 12.515], [4.249, 2.603, 9.667], [5.55, 2.48, 13.456], [8.192, 1.866, 5.766], [4.562, 1.527, 10.804], [2.261, 3.598, 5.838], [1.736, 7.236, 9.252], [8.988, 4.465, 5.611], [1.701, 7.078, 10.891], [6.976, 5.233, 11.236], [3.875, 2.275, 23.469], [0.132, 5.818, 14.209], [2.586, 4.028, 23.839], [5.308, 4.406, 18.51], [1.21, 4.027, 22.369], [0.088, 9.277, 22.072], [7.867, 5.77, 21.878], [7.862, 9.272, 21.877], [4.788, 2.306, 18.365], [3.872, 9.275, 23.469], [1.93, 2.422, 18.145], [5.341, 5.776, 22.071], [5.026, 7.525, 23.89], [4.068, 4.156, 20.103], [2.614, 9.275, 21.886], [3.064, 2.292, 19.837], [1.402, 7.611, 20.275], [2.403, 6.321, 16.611], [6.716, 0.74, 20.257], [7.832, 7.524, 23.83], [3.589, 5.325, 17.925], [1.726, 9.203, 18.304], [1.209, 7.528, 22.37], [9.43, 3.944, 20.152], [2.581, 0.525, 23.84], [2.947, 9.142, 19.881], [8.957, 8.32, 16.758], [3.878, 5.775, 23.467], [9.779, 9.862, 18.717], [6.461, 4.026, 22.364], [4.105, 0.399, 19.789], [10.272, 7.528, 23.894], [5.028, 4.025, 23.891], [2.584, 7.528, 23.842], [9.06, 4.726, 17.771], [1.552, 3.97, 20.214], [9.12, 9.275, 23.461], [2.617, 5.779, 21.885], [0.09, 2.277, 22.073], [5.336, 9.277, 22.074], [1.193, 5.904, 18.42], [9.122, 2.276, 23.462], [9.79, 7.509, 15.023], [8.57, 10.247, 17.057], [5.024, 0.526, 23.893], [0.892, 0.562, 18.077], [7.83, 0.528, 23.826], [10.27, 0.526, 23.89], [0.308, 3.904, 18.548], [7.932, 7.857, 14.209], [7.833, 4.028, 23.839], [9.155, 7.168, 19.571], [6.453, 0.527, 22.361], [7.864, 2.284, 21.878], [0.032, 7.929, 18.438], [0.093, 5.778, 22.077], [10.275, 4.024, 23.892], [1.583, 0.656, 20.154], [1.207, 0.526, 22.368], [9.122, 5.774, 23.464], [10.188, 0.583, 16.42], [6.858, 3.68, 19.867], [6.456, 7.527, 22.36], [3.957, 7.476, 19.813], [2.74, 5.864, 19.81], [3.008, 0.264, 16.587], [0.704, 7.377, 16.479], [2.616, 2.273, 21.887], [8.221, 5.49, 19.5], [5.338, 2.277, 22.073], [8.255, 2.218, 19.822], [7.383, 1.364, 18.031], [3.274, 2.52, 16.037], [0.582, 4.188, 14.606], [5.663, 0.774, 18.809], [4.981, 4.981, 14.949], [7.013, 2.925, 14.0], [4.194, 9.493, 16.52], [7.8, 3.893, 11.687], [5.516, 9.881, 17.713], [6.32, 5.87, 14.334], [1.564, 1.95, 12.404], [3.568, 7.896, 16.728], [7.438, 0.33, 15.448], [9.489, 3.412, 14.366], [3.391, 5.613, 15.029], [8.475, 2.996, 12.997], [0.998, 8.407, 11.458], [5.543, 4.101, 16.374], [6.79, 10.234, 12.952], [6.475, 5.946, 18.698], [7.931, 3.068, 16.299], [5.146, 1.213, 14.374], [0.899, 0.376, 12.535]]}, "structure_after_r2SCAN": {"cell_angstrom": [10.5, 10.5, 29.0], "elements": "O O O O O O O O Si O Si O O O Si O Si O O Si O Si O O Si Si Si O O O Si O O O Si O Si O O O Si O O O O O O O O Si Si Si Si O Si O O O O Si O O Si O Si O Si O O O Si Si Hf O O Hf Hf O O O O Hf O O O O O Hf O Hf O O O O Hf O O Hf O Hf O Hf O O O O O O Hf O O O O Hf Hf Hf O Hf O O Hf O O O Hf O Hf O O O Hf Hf O O Hf O Hf O O O Hf O Hf O Sr Ge Ge Ge O Ge O O O Ge O O O O Ge O O O O Sr O O", "tags": "0010101011011011001010000001111001010101011010001010001011110011101010112121222212122121111211212112121222112222121121221121221221221121111212111111111111111111111111", "positions_angstrom": [[5.346, 7.885, 5.425], [6.791, 5.822, 5.826], [6.698, 8.689, 9.327], [0.037, 2.566, 6.641], [7.575, 6.081, 12.22], [3.437, 4.273, 8.06], [4.397, 3.356, 13.904], [1.665, 0.792, 5.673], [4.605, 6.85, 11.445], [5.26, 0.314, 9.843], [1.586, 2.216, 6.435], [7.218, 5.158, 9.674], [3.039, 6.742, 11.731], [2.336, 8.826, 7.172], [6.79, 10.339, 9.248], [1.726, 3.492, 9.779], [7.77, 0.373, 6.274], [4.191, 5.452, 5.802], [5.472, 1.9, 11.929], [1.474, 7.513, 7.648], [5.275, 8.899, 15.061], [8.383, 5.905, 6.095], [7.542, 0.557, 7.869], [5.347, 9.317, 7.622], [9.937, 8.491, 5.885], [5.214, 8.133, 8.736], [2.143, 9.734, 5.81], [0.943, 5.59, 11.266], [5.478, 7.504, 12.646], [4.465, 7.791, 10.095], [8.038, -0.097, 12.016], [5.153, 6.782, 7.821], [8.458, 3.424, 7.961], [0.263, 2.965, 11.69], [2.932, 2.97, 8.875], [2.978, 1.302, 11.499], [5.375, 6.476, 6.224], [9.684, 1.707, 18.956], [8.534, 5.994, 7.72], [1.02, 3.93, 16.256], [9.028, 3.075, 6.463], [1.618, 2.702, 13.893], [9.794, 4.595, 9.751], [8.937, 9.77, 5.975], [0.213, 8.62, 14.025], [9.098, 7.178, 5.349], [3.725, 9.862, 5.369], [1.899, 6.135, 6.868], [7.728, 0.287, 10.48], [8.52, 4.809, 8.831], [6.741, 6.79, 13.444], [2.922, 4.879, 6.629], [5.168, 9.394, 5.993], [10.449, 7.977, 7.34], [6.154, 10.122, 14.467], [0.84, 8.941, 5.106], [5.278, 5.353, 11.252], [8.766, 1.21, 12.634], [9.169, 9.267, 12.015], [0.558, 4.177, 10.624], [6.382, 10.398, 5.56], [2.355, 1.893, 7.822], [0.199, 9.238, 12.547], [4.235, 2.582, 9.684], [5.419, 2.193, 13.508], [8.192, 1.866, 5.766], [4.471, 1.422, 10.762], [2.261, 3.598, 5.838], [1.716, 7.204, 9.245], [8.988, 4.465, 5.611], [1.67, 6.99, 10.886], [6.891, 5.024, 11.229], [3.624, 1.913, 23.575], [0.072, 5.621, 14.2], [2.335, 3.666, 23.945], [5.094, 4.051, 18.589], [0.959, 3.665, 22.476], [-0.164, 8.916, 22.179], [7.616, 5.409, 21.985], [7.611, 8.91, 21.984], [4.558, 1.947, 18.47], [3.621, 8.913, 23.576], [1.659, 2.033, 18.239], [5.09, 5.414, 22.178], [4.775, 7.164, 23.996], [3.805, 3.786, 20.169], [2.362, 8.914, 21.993], [2.825, 1.93, 19.923], [1.136, 7.263, 20.35], [2.292, 6.007, 16.694], [6.45, 0.397, 20.355], [7.58, 7.162, 23.937], [3.384, 4.982, 18.025], [1.426, 8.918, 18.346], [0.958, 7.166, 22.477], [9.168, 3.669, 20.318], [2.33, 0.164, 23.947], [2.633, 8.785, 19.963], [8.826, 7.991, 16.784], [3.626, 5.413, 23.573], [9.417, 9.469, 18.843], [6.21, 3.665, 22.47], [3.858, -0.022, 19.759], [10.021, 7.166, 24.0], [4.777, 3.664, 23.998], [2.332, 7.166, 23.949], [8.773, 4.274, 17.915], [1.306, 3.609, 20.33], [8.869, 8.913, 23.568], [2.366, 5.417, 21.992], [-0.161, 1.916, 22.179], [5.085, 8.916, 22.18], [0.971, 5.544, 18.489], [8.871, 1.915, 23.569], [9.732, 7.292, 15.035], [8.169, 9.842, 17.218], [4.772, 0.165, 24.0], [0.464, 0.24, 18.317], [7.579, 0.166, 23.933], [10.019, 0.165, 23.997], [0.043, 3.578, 18.722], [7.857, 7.57, 14.258], [7.582, 3.667, 23.946], [8.93, 6.798, 19.586], [6.202, 0.166, 22.468], [7.613, 1.923, 21.985], [-0.195, 7.562, 18.461], [-0.158, 5.417, 22.184], [10.024, 3.663, 23.999], [1.34, 0.271, 20.29], [0.956, 0.165, 22.475], [8.871, 5.413, 23.571], [9.731, 0.405, 16.68], [6.559, 3.397, 20.063], [6.205, 7.165, 22.467], [3.678, 7.136, 19.895], [2.504, 5.509, 19.912], [3.197, -0.101, 16.559], [0.588, 7.054, 16.524], [2.364, 1.912, 21.993], [7.941, 5.165, 19.636], [5.087, 1.916, 22.18], [7.948, 1.932, 19.964], [7.163, 1.11, 18.155], [3.07, 2.144, 16.127], [0.479, 3.98, 14.605], [5.444, 0.414, 18.882], [4.847, 4.667, 15.041], [6.883, 2.681, 14.021], [4.276, 9.082, 16.545], [7.629, 3.621, 11.621], [5.631, 9.521, 17.745], [6.142, 5.615, 14.412], [1.478, 1.801, 12.362], [3.533, 7.546, 16.831], [7.311, 0.066, 15.481], [9.353, 3.271, 14.331], [3.257, 5.316, 15.106], [8.32, 2.814, 12.992], [0.987, 8.309, 11.48], [5.375, 3.757, 16.458], [6.758, 9.991, 12.94], [6.215, 5.618, 18.788], [7.896, 2.58, 16.316], [5.044, 0.868, 14.345], [0.838, 0.228, 12.588]]}, "run_times": ["melt and quench of 2 cells with the learned potential PET-MAD, 64 runs (166 atoms): 2,012 to 7,295 s each on 4 vCPUs (AMD EPYC, Intel Xeon).", "r²SCAN relaxation, 128 runs (166 atoms): 103 to 1,021 s each on 16 vCPUs (AMD EPYC, Intel Xeon).", "HSE06 single point, 4 runs (166 atoms): 735 to 802 s each on 16 vCPUs (AMD EPYC, Intel Xeon)."]}